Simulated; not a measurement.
{"formula": "Zn5Ga7", "space_group": "C2/m", "property": "electric field gradients and quadrupole couplings", "method": {"name": "r²SCAN", "program": "our DFT code", "known_error": "In our tests on 74 crystals, 83 quadrupole couplings of various elements lay typically 10% from the measured ones, and within 25% four times in five, though small ones can be far off."}, "notes": ["The gradients are for atoms at rest. Vzz is the tensor's principal value of largest size. A coupling is the size of eQVzz/h, for the isotope's tabulated quadrupole moment Q (Stone, IAEA, INDC(NDS)-0833, 2021). A site's number counts its element's sites in the structure's order."], "caution": "Some of these results are doubtful; see the notes after them.", "values": {"sites": {"Zn1": {"Vzz_1e21_V_per_m2": null}, "Zn2": {"Vzz_1e21_V_per_m2": -1.62, "asymmetry": 0.58, "isotope": "67Zn", "quadrupole_coupling_size_MHz": 4.78, "highest_NQR_line_MHz": 1.35}, "Zn3": {"Vzz_1e21_V_per_m2": -0.35, "asymmetry": 0.23, "isotope": "67Zn", "quadrupole_coupling_size_MHz": 1.03, "highest_NQR_line_MHz": 0.305}, "Ga1": {"Vzz_1e21_V_per_m2": 2.91, "asymmetry": 0.82, "Vzz_axis": "towards a neighbouring Ga", "isotope": "69Ga", "quadrupole_coupling_size_MHz": 12.0, "highest_NQR_line_MHz": 6.66}, "Ga2": {"Vzz_1e21_V_per_m2": -1.16, "asymmetry": 0.66, "Vzz_axis": "at 24° to its shortest bond (to Zn)", "isotope": "69Ga", "quadrupole_coupling_size_MHz": 4.8, "highest_NQR_line_MHz": 2.57}, "Ga3": {"Vzz_1e21_V_per_m2": 1.95, "asymmetry": 0.95, "Vzz_axis": "towards a neighbouring Ga", "isotope": "69Ga", "quadrupole_coupling_size_MHz": 8.08, "highest_NQR_line_MHz": 4.61}, "Ga4": {"Vzz_1e21_V_per_m2": -1.81, "asymmetry": 0.92, "Vzz_axis": "along its bonds to Ga and Zn", "isotope": "69Ga", "quadrupole_coupling_size_MHz": 7.5, "highest_NQR_line_MHz": 4.24}}}, "structure": {"cell": {"a": 12.101, "b": 4.02, "c": 9.041, "beta": 117.86}, "sites": [["Zn", "2a", 0, 0, 0], ["Zn", "4i", 0.1712, 0, 0.4987], ["Zn", "4i", 0.2568, 0, 0.2534], ["Ga", "2d", 0, 0.5, 0.5], ["Ga", "4i", 0.0722, 0, 0.7416], ["Ga", "4i", 0.3375, 0, 0.0077], ["Ga", "4i", 0.4017, 0, 0.7501]], "relaxed_in": "r²SCAN", "starting_structure": "a calculated one from the Alexandria database"}, "ground_state": {"method": "r²SCAN", "program": "our DFT code", "energy_above_hull_meV_per_atom": 109, "magnetic_order": "none"}, "repeats": [{"of": "a calculation of field gradients", "report": ["Where the record gives no value, any figure that this repeat has for it isn't a value either.", "Electric field gradients at Ga, by VASP in r²SCAN, for the crystal at rest. Vzz is the tensor's principal value of largest size, in 10²¹ V/m², and η its asymmetry. C_Q is the size of eQVzz/h, for ⁶⁹Ga, which has spin 3/2 and Q = +171 mb. Every atom is held where it was in our DFT code's calculation of the field gradients.", "Ga1: Vzz = +2.77 towards a neighbouring Ga and η = 0.81, so ⁶⁹Ga has C_Q = 11.5 MHz and its NQR line at 6.33 MHz.", "Ga2: Vzz = −1.12 at 24° to its shortest bond (to Zn) and η = 0.71, so ⁶⁹Ga has C_Q = 4.64 MHz and its NQR line at 2.51 MHz. A coarser mesh of k-points changes it by 11%.", "Ga3: Vzz = ±1.83 and η = 0.98, so ⁶⁹Ga has C_Q = 7.57 MHz and its NQR line at 4.35 MHz. A coarser mesh of k-points changes it by 10%.", "Ga4: Vzz = −1.74 along its bonds to Ga and Zn and η = 0.87, so ⁶⁹Ga has C_Q = 7.19 MHz and its NQR line at 4.03 MHz. A coarser mesh of k-points changes it by 12%.", "Of these sites Ga1 counts, since its gradient is the largest.", "Vzz at other sites: Zn1 +0.14 (with η = 1.00, so of unsure sign), Zn2 −1.63, Zn3 −0.35. Vzz at Zn1 is unsure, since it changes much with the k-points.", "In our tests in r²SCAN, gradients of over 10²¹ V/m² differed between the two codes by 2.5% in the median, and by 14% or more at one site in ten.", "The number of sites follows from the structure, which the repeat holds, so it isn't checked."]}], "notes_on_the_results": {"notes": ["In 10²¹ V/m², Vzz comes out as −0.1 (asymmetry 0.82) at Zn1. That isn't given as a value, since it changes much with the k-points.", "At Ga2, a coarser mesh of k-points changes the gradient by 11%.", "At Ga3, a coarser mesh of k-points changes the gradient by 10%.", "At Ga4, a coarser mesh of k-points changes the gradient by 12%.", "By Löwdin's projections, Ga1's p orbital along the axis of Vzz holds 0.71 electrons, and the two across it 0.84 each on average; Ga3's p orbital along the axis of Vzz holds 0.66 electrons, and the two across it 0.79 each on average; Ga4's p orbital along the axis of Vzz holds 0.92 electrons, and the two across it 0.83 each on average. These counts move charge from anions to cations, so they compare only between sites with like neighbours, and to about 0.03 electron. In our tests an imbalance of under 0.2 electron followed the gradient poorly.", "At Zn2 and Zn3, a coarser mesh of k-points may change the gradient by up to a quarter, or by 0.04 × 10²¹ V/m² where it is small.", "Where the asymmetry is near 1, Vzz's sign and axis say little."]}, "run_times": {"this_property": ["Our DFT code, r²SCAN single point with electric field gradients, 2 runs (12 atoms): 14 s (480 k-points) and 23 s (960 k-points) on 16 vCPUs (AMD EPYC).", "Our DFT code, r²SCAN single point (12 atoms, 480 k-points): 21 s on 16 vCPUs (AMD EPYC).", "Together these used 15 vCPU-minutes."]}}